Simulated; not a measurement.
{"formula": "MnIn5Br8", "space_group": "R3m", "property": "refractive index and optical absorption", "method": {"name": "r²SCAN+U+rVV10 by independent particles, moved to HSE06's gap, without excitons, local fields, phonons or spin–orbit coupling", "program": "dft", "known_error": "We have no test on magnets, and in our tests on 54 other crystals with direct gaps over 1.2 eV, it missed the refractive index measured below the gap by 3% on average."}, "notes": ["In a magnet one shift for all transitions is crude, and those within an ion's own shell, which colour many such crystals, are missing.", "Spin–orbit coupling, which is left out, may change the gap and this spectrum.", "HSE06 can hold up moments and open a false gap in a compound that is really a metal, as many with one d electron or a mixed valence are.", "The onsets share the error of HSE06's gap. We have no test on such magnets, and in our tests on 44 magnetic insulators of 3d metals HSE06 missed the measured gap by 0.7 eV on average.", "Coordinates of k are in the reciprocal axes of the conventional cell.", "The remaining notes are on the crystal's structure and ground state.", "In our tests on five chlorides and bromides, the gap in r²SCAN with a U was up to 1.5 eV too narrow.", "r²SCAN+U+rVV10 can choose the wrong magnetic order, or give one to a crystal that really has none."], "caution": "Some of these results are doubtful; see the notes after them.", "structure": {"cell": {"a": 9.408, "c": 19.107}, "sites": [["Mn", "3a", 0, 0, 0], ["In", "3a", 0, 0, 0.2132], ["In", "3a", 0, 0, 0.6419], ["In", "9b", 0.1612, 0.8388, 0.4506], ["Br", "3a", 0, 0, 0.3552], ["Br", "3a", 0, 0, 0.8691], ["Br", "9b", 0.1733, 0.8267, 0.2197], ["Br", "9b", 0.1902, 0.8098, 0.7133]], "relaxed_in": "r²SCAN+U+rVV10 (U = 1.7 eV on Mn)", "starting_structure": "a calculated one from the Alexandria database"}, "values": {"refractive_index_at_long_wavelengths": 2.36, "electronic_permittivity": 5.59, "refractive_index_at_589_nm": 2.0, "refractive_index_at_589_nm_by_polarisation": {"across c": 1.89, "along c": 2.22}, "birefringence_at_long_wavelengths": 0.179, "birefringence_at_589_nm": 0.332, "abbe_number": null, "onset_of_direct_absorption_at_1_per_μm_eV": 1.27, "onset_above_band_gap_eV": 0.67, "onset_of_direct_absorption_at_10_per_μm_eV": 1.36, "direct_absorption_at_589_nm_per_μm": 3.4, "efficiency_of_an_ideal_solar_cell_0.5_μm_thick_by_direct_absorption_percent": 9.8}, "ground_state": {"method": "r²SCAN+U+rVV10", "program": "dft", "energy_above_hull_meV_per_atom": 131, "magnetic_order": "ferromagnetic"}, "notes_on_the_results": {"notes": ["Every transition is moved up by 0.44 eV, which makes the least direct gap 1.27 eV, as in HSE06. The band gap in HSE06 is 0.60 eV, and without a phonon or the flip of a spin nothing is absorbed between the two.", "The transition across r²SCAN+U+rVV10's least direct gap, at the zone-boundary point k = (0, 0.5, 1), is weak: its Kane energy 2|p|²/m is 0.06 eV, as a mean over polarisations (0.09 across c and 0.00 along c). The first transition at that point whose mean Kane energy is 1 eV or more lies 1.77 eV higher. But absorption is strong just above that gap, so the transition across the least direct gap doesn't describe the edge.", "The polarisations' onsets lie close together: their spread, from where one reaches 1 per μm to where all do, is 0.02 eV.", "Up to 8 eV, the mean ε₂, smoothed by 0.1 eV, has 5 peaks, of which the lowest in energy and the most prominent are 2.4 at 1.4 eV, 3.5 at 1.8 eV, 4.9 at 4.3 eV and 7.0 at 5.8 eV.", "Light of 589 nm lies above the direct gap, so the index there is the real part of a complex one, which we haven't tested and which can change fast with the wavelength. The mean index rises by 0.6922 from 656 to 486 nm, for an Abbe number of 1.5, which doesn't count, since the crystal absorbs at or near those wavelengths.", "Sunlight (AM1.5G) offers 62.3 mA/cm² above the band gap of 0.60 eV, of which a film 500 nm thick on a mirror, with no reflection at its front, absorbs 33.9 by direct transitions. With only the radiative loss of a perfect absorber with that gap, a film's efficiency would be 9.8%.", "The remaining notes are on the crystal's structure and ground state.", "The crystal's relaxation moved far from the starting structure.", "The crystal's relaxation began in space group F-43m with 14 atoms in the primitive cell, and didn't keep that symmetry."]}, "run_times": {"this_property": ["HSE06 single point with band energies (14 atoms, 3×3×3 k-mesh, bands at 4 k-points, spin-polarised): 1.8 min on 16 vCPUs (Intel Xeon).", "HSE06 single point with band energies (14 atoms, 3×3×3 k-mesh, bands at 4 k-points, spin-polarised): 82 s on 32 vCPUs (Intel Xeon).", "PBEsol+U single point, 2 runs (14 atoms, 9 k-points, spin-polarised): 15 s each on 4 vCPUs (Intel Xeon).", "PBEsol+U search for the lowest filling of the orbitals (14 atoms, 9 k-points, spin-polarised, light settings): 17 s on 4 vCPUs (Intel Xeon).", "r²SCAN+U+rVV10 single point with independent-particle optics (14 atoms, 98 k-points, 159 bands, k·p interpolation between the k-points, spin-polarised): 80 s on 16 vCPUs (Intel Xeon).", "r²SCAN+U+rVV10 single point with independent-particle optics (14 atoms, 98 k-points, 1 k-point for the optics, 29 empty bands, spin-polarised): 50 s on 16 vCPUs (Intel Xeon).", "Together these used 1.8 vCPU-hours."]}}